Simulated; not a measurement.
{"formula": "CsPt(HF2)F4", "space_group": "C2", "property": "Bader charges", "method": {"name": "r²SCAN, with Bader's analysis of the density", "program": "our DFT code", "known_error": "In our tests on over 100 crystals, our DFT code's and VASP's mean charges of an element differed by 0.01 e in the median, and by about 0.3 e at most, in perchlorates, where our DFT code's match a calculation with all the electrons."}, "notes": ["Sites are numbered by element in the order of the structure's list, and are given only where an element's atoms differ by 0.05 e or more.", "A Bader charge is not an oxidation state: in a salt it's usually smaller, and in an alloy it also counts how the atoms share the space.", "Our own script averages the atoms' charges, and gives any maximum of the density on a bond between two like atoms of a non-metal or metalloid to those atoms.", "The values leave out spin–orbit coupling.", "The remaining notes are on the crystal's structure and ground state.", "In our tests on compounds of Rh, Ir, Pd, Pt or Au with oxygen or a halogen, the gap in r²SCAN was typically 30 to 50% narrower than HSE06's, which may itself be too wide.", "With spin–orbit coupling a gap in r²SCAN is usually too narrow, so it needn't be nearer the real one than the gap without."], "structure": {"cell": {"a": 8.023, "b": 8.537, "c": 4.82, "beta": 115.46}, "sites": [["Cs", "2a", 0, 0, 0], ["Pt", "2a", 0, 0.4846, 0], ["H", "2b", 0, 0.6408, 0.5], ["F", "4c", 0.0725, 0.6479, 0.7633], ["F", "4c", 0.0776, 0.3288, 0.802], ["F", "4c", 0.2472, 0.4866, 0.3309]], "relaxed_in": "r²SCAN", "starting_structure": "a calculated one from the Alexandria database"}, "values": {"mean_charges_e": {"Cs": 0.96, "Pt": 2.01, "H": 0.74, "F": -0.62}, "charges_of_unlike_sites_e": {"F1": -0.67, "F2": -0.55, "F3": -0.63}, "mean_basin_volumes_Å3": {"Cs": 35.3, "Pt": 12.6, "H": 0.9, "F": 15.8}}, "ground_state": {"method": "r²SCAN", "program": "our DFT code", "energy_above_hull_meV_per_atom": 32, "magnetic_order": "none"}, "notes_on_the_results": {"notes": ["The basins leave out 4% of the cell, where the density is under 0.001 electrons per bohr³.", "The remaining notes are on the crystal's structure and ground state.", "The crystal's relaxation began in space group P1 with 9 atoms in the primitive cell, and ended within 0.03 Å of the higher symmetry of space group C2."]}, "run_times": {"this_property": ["Our DFT code, r²SCAN single point with Bader charges (9 atoms, 280 k-points): 9 s on 16 vCPUs (Intel Xeon)."]}}